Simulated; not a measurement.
{"capacitor": "A film of tetragonal (P4mm) BaTiO₃ (001), 17 cation planes thick, ending in TiO₂, at the polar bulk's lattice, between Rh-ended RhAl(001) electrodes", "model": "It's a periodic stack at 0 K, which starts as one domain with abrupt, coherent interfaces, though the search may move their outermost anions. One slab of the electrode joins the film's top to the next image's bottom, which shorts the capacitor. The cell's area is 15.7 Å², each plane has 1 of the film's cations, and the electrodes are strained onto it. All but three planes at each face of the film move sideways as one, so in its middle the octahedra can't tilt, nor the film polarise in its plane. Each electrode is centred on the fourfold axis of a simple perovskite's cell, and the stack is held to whatever symmetry it has.", "method": "Plane-wave PAW DFT in VASP 6.6.1 at 520 eV, with 6 irreducible k-points, Gaussian smearing of 0.15 eV and no spin. For each face the learned potential PET-MAD proposed structures, from the registries that keep a simple perovskite's fourfold axis, at one orientation of the electrode. The whole stack's atoms and its third cell vector were then relaxed in r²SCAN+rVV10, with PET-MAD proposing the steps. Every other method is a single point on that structure. A barrier is the distance from the Fermi level to the film's band edge, extrapolated to its outermost cations along the straight line of the electrostatic potential at its middle's atoms, whose slope is the field. In a polar (001) fluorite that line is fitted with a tail from each face, which falls to 31% a plane, so its field is the one that the middle would have without the faces' distortions. r²SCAN+rVV10's edges are those of a crystal that repeats the film's middle, on a Γ-centred mesh and without spin–orbit coupling. Each other method's edges are those, moved by its difference from r²SCAN+rVV10 in the bulk. r²SCAN+rVV10, PBEsol, LDA and RPBE, whose gaps are too small, are each self-consistent in the whole stack, as is TASK, whose gap is wider. The values with HSE06's edges keep r²SCAN+rVV10's potential and Fermi level in the stack. Here HSE06 is also self-consistent in the whole stack, electrode included, on a coarser mesh of 3 irreducible k-points, of 4×4, with its exact exchange on 2×2. Its difference from r²SCAN+rVV10 on that mesh is added to r²SCAN+rVV10's values on the usual one. A hybrid isn't reliable in metals, so neither HSE06 value is a reference for the other. As a second code, Quantum ESPRESSO 7.5 repeats PBEsol on the same structure and k-points, with PseudoDojo's norm-conserving pseudopotentials at 84 Ry.", "known_errors": "These ideal interfaces miss our marks against measured ones, which are rough, oxidised and full of defects. Our 52 barriers with HSE06's edges are a mean of 0.6 eV (28%) off, counting three that we couldn't calculate as wholly wrong, and their changes between electrodes 0.47 eV (94%), with 71% of signs right. In GaN the Fermi level always came out too near the valence band, by up to 1.2 eV. In our own tests, HSE06 in the whole stack differed from its edges alone by a mean of 0.15 eV, and by up to 0.7 (25%). An electrode twice as thick moved two stacks' barriers by up to 0.07 eV (3%), and Quantum ESPRESSO matched VASP's PBEsol barriers to a mean of 0.01 eV (under 1%). Faces of nearly the same energy can have very different barriers, and the search can miss a lower one. Between HfO₂, Hf₀.₅Zr₀.₅O₂ and ZrO₂ on one electrode, beyond the usual shift between those films, 30% of the barriers differed by over 0.25 eV (14% of their mean), and the worst by 2.5 eV, which can reverse the change on switching. So such a difference may come from the face that was found, and not from the film or electrode.", "numerical_checks": "The relaxation took 6 DFT points, and left a largest force of 0.009 eV/Å. A single point with spin ended with no moment over 0.05 µB. A finer k-mesh moves PBEsol's barriers by up to 0.067 eV (3.7% of its gap), and the voltage across the film from -0.440 to -0.408 V (by 7%).", "doubts": ["The electrode is strained by up to 5.7%.", "Some of these results are doubtful; see the notes after them."], "the_film's_bulk": {"lattice": "stress-free", "atoms_in_its_cell": 5, "that_cell's_r²SCAN+rVV10_edges_A": [3.965, 3.965, 4.061], "angles_deg": [90.0, 90.0, 90.0], "gaps_eV": {"r²SCAN+rVV10": 2.23, "PBEsol": 1.83, "LDA": 1.78, "RPBE": 1.91, "TASK": 2.62, "HSE06": 3.33}, "the_polar_phase's_r²SCAN+rVV10_polarisation_across_the_film_uC_per_cm2": 34.4, "its_PBEsol_optical_permittivity": 5.65}, "the_electrodes": {"crystal": "CsCl-type RhAl", "face": "Rh-ended RhAl(001)", "r²SCAN+rVV10_bulk_a_b_c_A": [2.975, 2.975, 2.975], "principal_strains_to_fit_the_film_percent": [-5.7, -5.7], "atomic_planes": 7, "atoms_in_its_first_plane": {"Rh": 2}}, "outcome_polarised_upwards": "It stays polar, with 80% of the bulk's polarisation across its middle.", "upward_field_in_the_film_MV_per_cm": {"HSE06 in the whole stack": -2.7}, "barriers_on_the_coarser_mesh_eV": {"r²SCAN+rVV10": {"for_electrons": [0.27, -0.44]}, "HSE06": {"for_electrons": [0.51, -0.58]}}, "notes_on_the_results": {"doubts": ["In this stack, in r²SCAN+rVV10 a band edge at a face is past the Fermi level, so carriers have spilled into the film and fill its middle. ", "The whole stack's exact exchange is on a halved mesh. "]}, "run_times": ["search for an interface's structure with the learned potential PET-MAD, 2 runs (32 atoms): 23 s each on 8 vCPUs (Intel Xeon).", "first relaxation of a capacitor with the learned potential PET-MAD (57 atoms): 13 s on 8 vCPUs (Intel Xeon).", "PBEsol single points of a capacitor, and of a crystal that repeats its film's middle, in Quantum ESPRESSO (57 atoms): 646 s on 32 vCPUs (AMD EPYC)."]}